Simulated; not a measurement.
{"film": "amorphous In–Ga–Zn oxide (In:Ga:Zn = 3:2:1)", "defect": "one added H", "method": "Plane-wave PAW DFT in our DFT code, at the one k-point (¼, ¼, ¼) and at the film's own fixed lattice. r²SCAN found the structures, with the middle of a smooth cutoff at 330 eV in the searches and then at 540 eV. HSE06, DD-PBE0 and HISS are single points at those structures, at 510 eV. DD-PBE0 has 1/ε∞ = 0.267 of exact exchange, by the film's calculated ε∞, and HISS is a double range-separated hybrid. An even number of electrons was relaxed without spin, and then tested for a lower magnetic state in r²SCAN, but in the hybrids only at saddles with a narrow gap. \"HSE06, relaxed\" is no single point, but has each structure converged again in HSE06. At each charge DFT relaxed starting structures about the site, and for a full shell that stayed there a learned potential proposed more. The lowest form at the site was taken, which needn't be the lowest in the cell. Where hops were searched, it then settled, step by step, into any lower minimum that it reaches with its electrons kept, either over less than 0.2 eV or, if that minimum is no hop away, by a way no higher than its lowest hop. Values are for the settled form unless they say otherwise. H was searched throughout one sphere, of radius 3.5 Å about an O, so its forms lie at different places. At +1 it's a hydroxyl. At −1 it was searched as H⁻ on metal, and separately as a hydroxyl beside two electrons that metals trap within 4.2 Å of the H, and a level takes the lower of those in each method unless it says otherwise. That second search mostly began by drawing two metals together as the O between them made way. It had no learned potential, hops or settling, so how fast its form arises is unknown, and charge 0 wasn't started from it. A formation energy has the Fermi level at the conduction edge, counts O from ½O₂ and H from ½H₂ at rest, and has Kumagai and Oba's correction for a charge's images. A level (q/q′) is the Fermi level at which those charges tie. Levels are counted from the same method's conduction edge in the perfect cell, with its atoms at rest, so a negative one is in the gap and a positive one in the band. A hop moves an O or H by over 1.5 Å to another site, or changes what an H is bonded to. It keeps any trapped electrons at every minimum and saddle on its way, and in r²SCAN has a barrier back of at least 0.15 eV. Its barrier is r²SCAN's highest saddle over the start, with no zero-point energy or correction for images. Where it has several, those within 0.1 eV of that one were tested too, and some lower ones, as where its prefactor is large. Its rate adds the waiting time over any of them that lengthens the wait by a quarter or more in some method. An untested one may still be the slowest. A rate is along that one way, and counts no time in any minimum but the start. A hop's end may fall further. A single hop may be undone, so these aren't the activation energies of diffusion. Rates are from harmonic transition-state theory with quantum modes and no thermal expansion, times Skodje and Truhlar's tunnelling factor for a parabolic barrier. A prefactor is one saddle's rate divided by exp(−barrier/kT), so it includes the zero-point energy, which the barrier leaves out. Every method's rate has r²SCAN's prefactor, in which any other mode within 15 cm⁻¹ of zero counts as 15. A site that has no such form, as one that traps nothing, has no value. A hop is a site's lowest of its sort in r²SCAN, even where the defect would sooner ionise. A site has no value where none of that sort was converged, and may have none where its search suggests a lower one, so those that have one needn't be typical. Nor has it one in a method in which the hop is shallow, with a filled level at its start or a counted saddle over the conduction edge or within 0.3 eV of it. Two sites of a cell that give the same values, as where they lead to one form, count once. Each quantity is over the sites that have it in all the methods shown, and a method that lacks over a fifth of its sites isn't shown. Sites are grouped by the metals about the vacant site, the hydroxyl's O or the hydride, and for a level about the O that was taken out.", "film's_making": "The film is modelled by 8 cubic, periodic and stoichiometric cells of 174 atoms, with no surface and no hydrogen of their own. A learned potential cooled each from a melt, at 10 K/ps from 1,900 to 700 K, at no pressure. r²SCAN relaxed the cells to zero pressure, though a cube keeps a shear stress of about 1 GPa, and aged them: it put a vacancy (neutral, and +2) or a proton at each O, or a hydride beside each metal atom, relaxed, undid that and relaxed again, and kept any form that was over 0.04 eV lower with no O–O or metal–metal bond. A wider search can still find lower ones. A sputtered or ALD film isn't made so, and its structure may differ.", "known_errors": {"levels": "At 34 sites r²SCAN's search was repeated with twice the effort and another seed. Of their 60 forms, 49 kept their energy within 0.05 eV. Seven came out lower, by up to 0.4 eV (about 30% of r²SCAN's gap), and four higher, by up to 0.75. Forms in five compositions were relaxed again in cells eight times as large, in r²SCAN at the lower cutoff and with no new search. Some bare vacancies then gave their electrons to the band, and fell by 0.4 to 1.5 eV (30% of r²SCAN's gap or more), so the small cell can hold forms that a film wouldn't. They were all three neutral ones whose filled level lay within 0.3 eV of the conduction edge, three of 13 from there to 0.7, and seven of nine at +1 within 0.6, but none of 13 deeper forms. With electrons kept at the defect, 39 levels moved by 0.05 eV (root mean square; 4% of that gap), and 81 formation energies by 0.06, but 20 others, in which more than five atoms move over 0.5 Å, by 0.18 (15%). At the same structures, 16 r²SCAN levels differed in VASP by 0.04 eV, and 40 formation energies by 0.07 (root mean squares; 3 and 5% of the gap). From each method's conduction edge, 29 levels lay on average 0.57 eV higher in r²SCAN than in the RPA with G₀W₀'s edge, and 0.40 higher in HSE06 (19 and 14% of G₀W₀'s gap). DD-PBE0's and HISS's differed from the RPA's by 2 and 5% of it (root mean squares), though their gaps are 17% wider. Those tests were made before the hydroxyl was searched at −1. With about twice the starts its energy stayed within 0.05 eV at 17 of 24 sites, fell at six, by up to 0.3 eV (about 25% of r²SCAN's gap), and rose at one, by 0.4. A site then also starts from the whole cell's other minima, which lowered about one in eight, by a median of 0.3 eV and up to 1.2. Others may be missed by as much. In cells eight times as large, 20 forms with two electrons trapped beside one H were relaxed again too. Five of the nine whose filled level lay over r²SCAN's conduction edge or within 0.3 eV of it gave them to the band, but none of 11 deeper ones. With their electrons kept, their levels moved by 0.05 eV (root mean square; 3% of r²SCAN's gap). With the hydroxyl, 13 r²SCAN levels differed in VASP by 0.02 eV (2% of the gap), and 11 lay on average 0.57 eV over the RPA's, HSE06's 0.36 over, DD-PBE0's 0.04 under and HISS's 0.06 over (19, 12, 1 and 2% of G₀W₀'s gap). The correction for images puts its whole charge at the H, which by a model of two point charges lowers its level by about 0.02 eV.", "hops": "At 34 sites r²SCAN's search was repeated with twice the effort and another seed. Of their 50 lowest barriers, 37 stayed within 0.05 eV. The rest moved by a median of 24%, and three several-fold, mostly as the defect began in another form. At the full cutoff and with opposite finite differences, 12 hops' r²SCAN prefactors moved by 0.08 of a decade (root mean square; 20%), but the harmonic approximation itself wasn't tested. Converged again in cells eight times as large, in r²SCAN at the lower cutoff, 61 barriers moved by 0.10 eV (root mean square; 12% of their mean), and most where the defect rearranges the film widely. Nine more had saddles whose filled level lay over r²SCAN's conduction edge or within 0.3 eV of it, and at least four of those ionised. Even with their electrons kept at the defect, the nine fell by 25% on average (17% in HSE06 at those structures), and two by over 75%. At the same structures, 31 r²SCAN barriers differed in VASP by 0.05 eV (root mean square; 6%). Against the RPA at the same structures, 36 barriers of defects with H were on average 12% lower in r²SCAN, and 7 to 8% in HSE06 and DD-PBE0, while HISS's scattered by 12%. For 24 of bare vacancies, the root mean square difference was 5% in HSE06 and DD-PBE0, 10% in r²SCAN and 14% in HISS. "}, "lab_check": {"levels": "We found no measured thermodynamic level or formation energy of this defect in an amorphous film, so those and their trends with composition are unchecked. r²SCAN and HSE06 make H a shallow donor in crystalline ZnO, In₂O₃ and β-Ga₂O₃, as H or muonium is observed to be, while DD-PBE0 and HISS put its (+1/−1) level 0.3 eV under β-Ga₂O₃'s conduction edge. In dense amorphous InGaZnO₄ each method makes the lowest H⁺ stabler than the lowest H⁻ up to the conduction edge, in all eight cells, and in HSE06 no neutral atom was stable at any of 58 sites, as measured carriers and muons imply. A hydroxyl beside two trapped electrons, which was searched after that check, is stabler than the cell's lowest H⁺ at the edge in one of them in DD-PBE0 and HISS, and in none in r²SCAN or HSE06. With no bar set, H⁻'s filled level there (at the 50 or so sites where it stood out from the valence band) was on average 27% shallower in HSE06 than a measured state that grows with H but may be OH's, and 3 to 6% deeper in HISS and DD-PBE0. Five of hydrogen's harmonic wavenumbers in crystalline ZnO and In₂O₃ were 5.3% from measured ones in r²SCAN (root mean square, with the stretches' anharmonicity taken out), which just misses our bar of 5%. HSE06's gap of amorphous InGaZnO₄ is 21% under measured ones, and DD-PBE0's and HISS's are 8 to 9% over.", "hops": "We found no measurement of single hops in a film, or of H⁻'s, so only H⁺'s long-range diffusion was tested. For H⁺ in crystalline In₂O₃, HSE06's diffusivity at 450 °C was 6 times the measured one, within our bar of 30 times, but its activation energy was 44% (0.21 eV) too high, which misses our bar of 25%. In amorphous InGaZnO₄, HSE06's diffusivity (a geometric mean of eight cells) was off from four measured ones by a factor of 12 (from the logarithms' root mean square), within the bar of 30, being about 12 times too low at 100 °C and 19 times too high at 400. Its activation energy was 54% (0.44 eV) over the slope through those four, which misses the bar of 25%, and the other methods' were 46 to 68% over. The search was widened after the first comparison, in which HSE06 had a factor of 14 and 61%. The four are from one study, by way of a later paper's figure, of films rich in H whose ratio we took to be 1:1:1, and don't lie on one line: deuterium's slope up to 200 °C is 0.89 eV, and H's from 300 °C is 1.29. In crystalline ZnO, where we set no bar as measured slopes disagree, HSE06's diffusivity at 300 °C was about 85 times two measured ones, which traps may lower. Models of films' anneals and transistors' drift that were built on like calculations have missed their tests against measurements."}, "density_g/cm³": 6.15, "sites": "32 in 8 cells, each chosen at random, apart from its cell's others", "mean_gap_eV": {"r²SCAN": 1.33, "HSE06": 2.41, "DD-PBE0": 3.27, "HISS": 3.34, "HSE06, relaxed": 2.49}, "sites_that_trap_no_further_electrons_in_r²SCAN,_which_alone_searched_them": 0, "other_sites_by_their_stable_charge_at_the_conduction_edge,_before_any_hop": {"r²SCAN": {"+1": 32}, "HSE06": {"+1": 32}, "DD-PBE0": {"+1": 30, "−1": 2}, "HISS": {"+1": 31, "−1": 1}, "HSE06, relaxed": {"+1": 31}}, "sites_whose_lowest_way_out_found_in_r²SCAN_is_to_ionise,_by_charge": {"−1": 7}, "the level (+1/−1) from the conduction edge, in eV": {"sites": 31, "mean": {"r²SCAN": 0.88, "HSE06": 0.7, "DD-PBE0": 0.35, "HISS": 0.4, "HSE06, relaxed": 0.65}, "standard_deviation": {"r²SCAN": 0.2, "HSE06": 0.2, "DD-PBE0": 0.2, "HISS": 0.2, "HSE06, relaxed": 0.2}, "least": {"r²SCAN": 0.45, "HSE06": 0.22, "DD-PBE0": -0.15, "HISS": -0.11, "HSE06, relaxed": 0.18}, "most": {"r²SCAN": 1.33, "HSE06": 1.15, "DD-PBE0": 0.78, "HISS": 0.74, "HSE06, relaxed": 1.09}, "note": "At 15 of those 31 sites it rests on a form that is shallow in r²SCAN, with a filled level over the conduction edge or within 0.3 eV of it, and half or more of such forms ionised in a larger cell."}, "the level (+1/−1) from the conduction edge once each charge has made the most downhill of its lowest few hops, if any, in eV": {"sites": 31, "mean": {"r²SCAN": 0.89, "HSE06": 0.72, "DD-PBE0": 0.36, "HISS": 0.42, "HSE06, relaxed": 0.67}, "standard_deviation": {"r²SCAN": 0.18, "HSE06": 0.19, "DD-PBE0": 0.19, "HISS": 0.19, "HSE06, relaxed": 0.19}, "least": {"r²SCAN": 0.57, "HSE06": 0.4, "DD-PBE0": 0.04, "HISS": 0.02, "HSE06, relaxed": 0.35}, "most": {"r²SCAN": 1.33, "HSE06": 1.15, "DD-PBE0": 0.78, "HISS": 0.75, "HSE06, relaxed": 1.09}, "note": "At 15 of those 31 sites it rests on a form that is shallow in r²SCAN, with a filled level over the conduction edge or within 0.3 eV of it, and half or more of such forms ionised in a larger cell."}, "the formation energy at charge +1, in eV": {"sites": 32, "mean": {"r²SCAN": -0.96, "HSE06": -0.82, "DD-PBE0": -0.46, "HISS": -0.49, "HSE06, relaxed": -0.77}, "standard_deviation": {"r²SCAN": 0.22, "HSE06": 0.23, "DD-PBE0": 0.24, "HISS": 0.27, "HSE06, relaxed": 0.23}, "least": {"r²SCAN": -1.32, "HSE06": -1.24, "DD-PBE0": -0.88, "HISS": -0.97, "HSE06, relaxed": -1.2}, "most": {"r²SCAN": -0.52, "HSE06": -0.42, "DD-PBE0": -0.07, "HISS": -0.05, "HSE06, relaxed": -0.38}, "HSE06's_mean_by_the_metals": {"GaZn": "-0.75 at 3 sites", "In2": "-0.72 at 4 sites", "In2Ga": "-0.79 at 8 sites", "In2Zn": "-0.77 at 4 sites", "InGa": "-1.08 at 5 sites"}}, "the formation energy at charge −1, in eV": {"sites": 31, "mean": {"r²SCAN": 0.79, "HSE06": 0.58, "DD-PBE0": 0.22, "HISS": 0.31, "HSE06, relaxed": 0.52}, "standard_deviation": {"r²SCAN": 0.36, "HSE06": 0.39, "DD-PBE0": 0.39, "HISS": 0.4, "HSE06, relaxed": 0.39}, "least": {"HSE06": -0.06, "DD-PBE0": -0.42, "HISS": -0.35, "HSE06, relaxed": -0.11}, "most": {"r²SCAN": 1.68, "HSE06": 1.52, "DD-PBE0": 1.13, "HISS": 1.09, "HSE06, relaxed": 1.46}, "note": "At 15 of those 31 sites it rests on a form that is shallow in r²SCAN, with a filled level over the conduction edge or within 0.3 eV of it, and half or more of such forms ionised in a larger cell."}, "the highest filled Kohn–Sham level with over 8% on H, where that is near or over the valence edge, at charge −1, from the conduction edge, in eV": {"sites": 22, "mean": {"r²SCAN": -1.06, "HSE06": -1.94, "DD-PBE0": -2.77, "HISS": -2.75, "HSE06, relaxed": -2.01}, "standard_deviation": {"r²SCAN": 0.19, "HSE06": 0.19, "DD-PBE0": 0.2, "HISS": 0.22, "HSE06, relaxed": 0.18}, "least": {"r²SCAN": -1.33, "HSE06": -2.26, "DD-PBE0": -3.1, "HISS": -3.15, "HSE06, relaxed": -2.33}, "most": {"r²SCAN": -0.63, "HSE06": -1.45, "DD-PBE0": -2.28, "HISS": -2.23, "HSE06, relaxed": -1.55}, "HSE06's_mean_by_the_metals": {"In": "-1.85 at 3 sites", "In2": "-1.94 at 7 sites", "InZn": "-1.95 at 4 sites"}, "note": "It leaves out any site whose level is buried in the valence band in one of these methods, and so may be too shallow."}, "the trapped electrons' Kohn–Sham level, where it's the highest filled one, at charge −1, from the conduction edge, in eV": {"sites": 29, "mean": {"r²SCAN": -0.28, "HSE06": -0.8, "DD-PBE0": -1.57, "HISS": -1.28, "HSE06, relaxed": -0.97}, "standard_deviation": {"r²SCAN": 0.33, "HSE06": 0.42, "DD-PBE0": 0.44, "HISS": 0.51, "HSE06, relaxed": 0.34}, "least": {"r²SCAN": -1.04, "HSE06": -1.76, "DD-PBE0": -2.57, "HISS": -2.44, "HSE06, relaxed": -1.81}, "most": {"r²SCAN": 0.29, "HSE06": -0.03, "DD-PBE0": -0.72, "HISS": -0.3, "HSE06, relaxed": -0.34}, "note": "It leaves out any site whose level is buried in the valence band in one of these methods, and so may be too shallow. At 17 of those 29 sites it rests on a form that is shallow in r²SCAN, with a filled level over the conduction edge or within 0.3 eV of it, and half or more of such forms ionised in a larger cell."}, "the level (+1/−1) from the conduction edge with H⁻ alone at −1, in eV": {"sites": 31, "mean": {"r²SCAN": 1.17, "HSE06": 1.02, "DD-PBE0": 0.65, "HISS": 0.65, "HSE06, relaxed": 0.98}, "standard_deviation": {"r²SCAN": 0.16, "HSE06": 0.16, "DD-PBE0": 0.16, "HISS": 0.17, "HSE06, relaxed": 0.16}, "least": {"r²SCAN": 0.88, "HSE06": 0.69, "DD-PBE0": 0.31, "HISS": 0.26, "HSE06, relaxed": 0.63}, "most": {"r²SCAN": 1.5, "HSE06": 1.36, "DD-PBE0": 0.99, "HISS": 1.01, "HSE06, relaxed": 1.33}}, "the formation energy at charge −1 with H⁻ alone, in eV": {"sites": 30, "mean": {"r²SCAN": 1.39, "HSE06": 1.24, "DD-PBE0": 0.86, "HISS": 0.84, "HSE06, relaxed": 1.2}, "standard_deviation": {"r²SCAN": 0.29, "HSE06": 0.3, "DD-PBE0": 0.3, "HISS": 0.34, "HSE06, relaxed": 0.3}, "least": {"r²SCAN": 0.9, "HSE06": 0.69, "DD-PBE0": 0.3, "HISS": 0.21, "HSE06, relaxed": 0.65}, "most": {"r²SCAN": 1.91, "HSE06": 1.78, "DD-PBE0": 1.41, "HISS": 1.42, "HSE06, relaxed": 1.75}, "HSE06's_mean_by_the_metals": {"In": "1.30 at 3 sites", "In2": "1.31 at 9 sites", "InGa": "1.18 at 4 sites", "InZn": "1.10 at 6 sites"}}, "the energy at charge −1 of the hydroxyl beside trapped electrons, over H⁻'s, in eV": {"sites": 29, "mean": {"r²SCAN": -0.6, "HSE06": -0.65, "DD-PBE0": -0.62, "HISS": -0.47, "HSE06, relaxed": -0.67}, "standard_deviation": {"r²SCAN": 0.39, "HSE06": 0.44, "DD-PBE0": 0.44, "HISS": 0.52, "HSE06, relaxed": 0.44}, "least": {"r²SCAN": -1.55, "HSE06": -1.71, "DD-PBE0": -1.7, "HISS": -1.69, "HSE06, relaxed": -1.7}, "most": {"r²SCAN": 0.33, "HSE06": 0.43, "DD-PBE0": 0.49, "HISS": 0.86, "HSE06, relaxed": 0.42}, "note": "At 16 of those 29 sites it rests on a form that is shallow in r²SCAN, with a filled level over the conduction edge or within 0.3 eV of it, and half or more of such forms ionised in a larger cell."}, "the barrier of the lowest hop found at charge +1 (the proton moves to another O), in eV": {"sites": 31, "mean": {"r²SCAN": 0.63, "HSE06": 0.66, "DD-PBE0": 0.67, "HISS": 0.74, "HSE06, relaxed": 0.66}, "standard_deviation": {"r²SCAN": 0.27, "HSE06": 0.29, "DD-PBE0": 0.29, "HISS": 0.33, "HSE06, relaxed": 0.28}, "least": {"r²SCAN": 0.2, "HSE06": 0.2, "DD-PBE0": 0.2, "HSE06, relaxed": 0.2}, "most": {"r²SCAN": 1.26, "HSE06": 1.4, "DD-PBE0": 1.43, "HISS": 1.6, "HSE06, relaxed": 1.38}, "HSE06's_mean_by_the_metals": {"GaZn": "0.57 at 3 sites", "In2": "0.51 at 4 sites", "In2Ga": "0.72 at 8 sites", "In2Zn": "0.67 at 4 sites", "InGa": "0.98 at 5 sites"}}, "log10 of the rate per second of the lowest hop found at charge +1 (the proton moves to another O), at 100 °C": {"sites": 31, "mean": {"r²SCAN": 5.7, "HSE06": 5.2, "DD-PBE0": 5.1, "HISS": 4.1, "HSE06, relaxed": 5.2}, "standard_deviation": {"r²SCAN": 3.6, "HSE06": 3.8, "DD-PBE0": 3.8, "HISS": 4.3, "HSE06, relaxed": 3.7}}, "log10 of the rate per second of the lowest hop found at charge +1 (the proton moves to another O), at 250 °C": {"sites": 31, "mean": {"r²SCAN": 7.7, "HSE06": 7.4, "DD-PBE0": 7.3, "HISS": 6.6, "HSE06, relaxed": 7.4}, "standard_deviation": {"r²SCAN": 2.5, "HSE06": 2.7, "DD-PBE0": 2.7, "HISS": 3.0, "HSE06, relaxed": 2.6}, "note": "At 1 of the 32 sites the hop is too fast for the theory in some method, and the mean takes its formula's rate all the same, up to kT/h."}, "log10 of the rate per second of the lowest hop found at charge +1 (the proton moves to another O), at 400 °C": {"sites": 31, "mean": {"r²SCAN": 8.9, "HSE06": 8.6, "DD-PBE0": 8.5, "HISS": 8.0, "HSE06, relaxed": 8.6}, "standard_deviation": {"r²SCAN": 1.9, "HSE06": 2.0, "DD-PBE0": 2.0, "HISS": 2.3, "HSE06, relaxed": 2.0}, "note": "At 2 of the 32 sites the hop is too fast for the theory in some method, and the mean takes its formula's rate all the same, up to kT/h."}, "the barrier of the lowest hop found at charge −1 (from H on metal to a hydroxyl), in eV": {"sites": 13, "mean": {"HSE06": 0.95, "DD-PBE0": 0.98, "HISS": 1.16, "HSE06, relaxed": 0.95}, "standard_deviation": {"HSE06": 0.29, "DD-PBE0": 0.3, "HISS": 0.38, "HSE06, relaxed": 0.29}, "least": {"HSE06": 0.54, "DD-PBE0": 0.57, "HISS": 0.65, "HSE06, relaxed": 0.55}, "most": {"HSE06": 1.69, "DD-PBE0": 1.75, "HISS": 2.2, "HSE06, relaxed": 1.7}, "HSE06's_mean_by_the_metals": {"In2": "0.87 at 5 sites", "InZn": "0.91 at 3 sites"}, "note": "In r²SCAN the defect would probably ionise first at 3 of them, and the hop is shallow at 7 of them, where a larger cell would probably lower its barrier."}, "log10 of the rate per second of the lowest hop found at charge −1 (from H on metal to a hydroxyl), at 100 °C": {"sites": 14, "mean": {"HSE06": 1.5, "DD-PBE0": 1.1, "HISS": -1.3, "HSE06, relaxed": 1.4}, "standard_deviation": {"HSE06": 3.5, "DD-PBE0": 3.6, "HISS": 4.6, "HSE06, relaxed": 3.5}}, "log10 of the rate per second of the lowest hop found at charge −1 (from H on metal to a hydroxyl), at 250 °C": {"sites": 14, "mean": {"HSE06": 4.8, "DD-PBE0": 4.5, "HISS": 2.8, "HSE06, relaxed": 4.7}, "standard_deviation": {"HSE06": 2.5, "DD-PBE0": 2.6, "HISS": 3.3, "HSE06, relaxed": 2.5}}, "log10 of the rate per second of the lowest hop found at charge −1 (from H on metal to a hydroxyl), at 400 °C": {"sites": 13, "mean": {"HSE06": 6.7, "DD-PBE0": 6.5, "HISS": 5.1, "HSE06, relaxed": 6.7}, "standard_deviation": {"HSE06": 2.0, "DD-PBE0": 2.0, "HISS": 2.6, "HSE06, relaxed": 2.0}}, "the barrier of the lowest hop found at charge −1 (H moves among the metals), in eV": {"sites": 28, "mean": {"r²SCAN": 0.76, "HSE06": 0.78, "DD-PBE0": 0.79, "HISS": 0.84, "HSE06, relaxed": 0.78}, "standard_deviation": {"r²SCAN": 0.36, "HSE06": 0.36, "DD-PBE0": 0.37, "HISS": 0.41, "HSE06, relaxed": 0.36}, "least": {"r²SCAN": 0.26, "HSE06": 0.24, "DD-PBE0": 0.25, "HISS": 0.25, "HSE06, relaxed": 0.23}, "most": {"r²SCAN": 1.7, "HSE06": 1.75, "DD-PBE0": 1.76, "HISS": 1.84, "HSE06, relaxed": 1.74}, "HSE06's_mean_by_the_metals": {"In2": "0.60 at 9 sites", "InGa": "0.89 at 4 sites", "InZn": "0.85 at 6 sites"}, "note": "In r²SCAN the defect would probably ionise first at 7 of them."}, "log10 of the rate per second of the lowest hop found at charge −1 (H moves among the metals), at 100 °C": {"sites": 28, "mean": {"r²SCAN": 2.7, "HSE06": 2.4, "DD-PBE0": 2.3, "HISS": 1.5, "HSE06, relaxed": 2.4}, "standard_deviation": {"r²SCAN": 4.9, "HSE06": 4.8, "DD-PBE0": 4.9, "HISS": 5.4, "HSE06, relaxed": 4.8}}, "log10 of the rate per second of the lowest hop found at charge −1 (H moves among the metals), at 250 °C": {"sites": 28, "mean": {"r²SCAN": 5.6, "HSE06": 5.4, "DD-PBE0": 5.3, "HISS": 4.8, "HSE06, relaxed": 5.4}, "standard_deviation": {"r²SCAN": 3.5, "HSE06": 3.4, "DD-PBE0": 3.5, "HISS": 3.8, "HSE06, relaxed": 3.4}}, "log10 of the rate per second of the lowest hop found at charge −1 (H moves among the metals), at 400 °C": {"sites": 28, "mean": {"r²SCAN": 7.2, "HSE06": 7.1, "DD-PBE0": 7.0, "HISS": 6.6, "HSE06, relaxed": 7.1}, "standard_deviation": {"r²SCAN": 2.7, "HSE06": 2.7, "DD-PBE0": 2.7, "HISS": 2.9, "HSE06, relaxed": 2.7}}}